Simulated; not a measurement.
{"formula": "TiNb4Mo", "space_group": "P-3m1", "property": "plasma frequency and Fermi velocity", "method": {"name": "r²SCAN", "program": "The DFT code and BoltzTraP2 26.3.1", "known_error": "In our tests on 28 metals, its plasma frequencies missed the measured ones by 13% in the median and were mostly too high, most of all in the magnets Fe and FeSn, at 1.7 and 2.6 times the measured."}, "notes": ["BoltzTraP2 interpolated the bands from 12651 irreducible k-points. The sums over the Fermi surface are at 300 K, without spin–orbit coupling. The plasma frequency is Drude's, unscreened. All electrons are taken to have one mean free path λ, which isn't calculated. Correlations that make electrons heavier are left out."], "values": {"plasma_frequency_eV": 6.07, "rms_fermi_velocity_1e5_m_per_s": 4.36, "resistivity_times_mean_free_path_1e-16_ohm_m2": 6.41, "lowest_plasma_frequency_eV": 6.06, "highest_plasma_frequency_eV": 6.1, "resistivity_times_mean_free_path_along_best_axis_1e-16_ohm_m2": 6.39, "resistivity_times_mean_free_path_along_worst_axis_1e-16_ohm_m2": 6.45}, "structure": {"cell": {"a": 4.678, "c": 5.481}, "sites": [["Ti", "1a", 0, 0, 0], ["Nb", "2d", "1/3", "2/3", 0.1655], ["Nb", "2d", "1/3", "2/3", 0.6684], ["Mo", "1b", 0, 0, 0.5]], "relaxed_in": "r²SCAN", "starting_structure": "a calculated one from the Alexandria database"}, "ground_state": {"method": "r²SCAN", "program": "dft", "energy_above_hull_meV_per_atom": 48, "magnetic_order": "none"}, "notes_on_the_results": {"notes": ["The plasma frequency is 6.06 eV in the ab plane and 6.10 along c, with a root mean square of 6.07. On their own k-mesh, these sums have 1.29 states per eV and atom at the Fermi level.", "The resistivity times λ is 6.39 × 10⁻¹⁶ Ω m² in the ab plane and 6.45 along c, with a harmonic mean of 6.41."]}, "run_times": {"this_property": ["r²SCAN single point with band energies, 2 runs (6 atoms, 525 k-points): 13 s (bands at 102 k-points) and 18 s (bands at 231 k-points) on 4 vCPUs (Intel Xeon).", "r²SCAN single point with band energies, 17 runs (6 atoms, 525 k-points): from 8 s (bands at 320 k-points) to 22 s (bands at 1,807 k-points) on 16 vCPUs (AMD EPYC), summing to 3.6 min.", "BoltzTraP2, band interpolation and Boltzmann transport, 4 runs (6 atoms, 7 bands): from 9 s (102 irreducible k-points) to 25 s (1,669 irreducible k-points) on 4 vCPUs (AMD EPYC), summing to 57 s.", "BoltzTraP2, band interpolation and Boltzmann transport, 2 runs (6 atoms, 7 bands): 2.1 min (4,446 irreducible k-points) and 13 min (12,651 irreducible k-points) on 32 vCPUs (AMD EPYC).", "Together these used 9.2 vCPU-hours."]}}